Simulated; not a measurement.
{"formula": "C26H32Cl2N4NiO2", "space_group": "P-1", "property": "relaxed structure and formation energy", "method": {"name": "r²SCAN+rVV10", "program": "dft", "known_error": "On molecular and organic crystals with hydrogen in our tests, none with a Hubbard U, it put 14 formation energies 0.1 eV per atom below their measured enthalpies, and made volumes 5% too small, on average. Its competing phases and elements may have used any of our builds. Put on one zero, their energies agreed within 0.13 meV per atom in nine of ten, but about one magnetic run in fifty ended in another state."}, "notes": ["The hull is built from a list of measured and predicted phases of these elements, in the same method. Most of those were relaxed by a learned potential and then loosely by DFT, which in a few left the potential's cell as it was.", "In our tests the cohesive energies of 22 transition metals missed by 0.4 eV per atom on average, and a compound carries its elements' errors in proportion.", "The formation energy leaves out zero-point energy, which matters with so much hydrogen, and in our tests those of compounds rich in N–H bonds lay 0.06 to 0.19 eV per atom below their measured enthalpies.", "The cohesive energy is relative to free atoms, and not to free molecules.", "An organic compound can lie far above the hull and still keep, since its bonds change only over high barriers.", "The groups are judged by their atoms' distances, and leave out bonds to metals.", "A label such as N1 counts that element's sites, in the structure's order.", "Our list of phases has no other structure of this formula, so none was compared.", "Without a U, the gap in r²SCAN+rVV10 of a compound with moments on an open d shell can be several times too narrow.", "r²SCAN+rVV10 can choose the wrong magnetic order, or give one to a crystal that really has none."], "caution": "Some of these results are doubtful; see the notes after them.", "structure": {"cell": {"a": 5.504, "b": 9.194, "c": 12.331, "alpha": 104.55, "beta": 92.25, "gamma": 100.9}, "sites": [["N", "2i", 0.1247, 0.7999, 0.009], ["N", "2i", 0.1769, 0.2783, 0.3188], ["H", "2i", -0.0072, 0.2356, 0.3183], ["H", "2i", 0.0651, 0.7926, 0.085], ["H", "2i", 0.0377, 0.1036, 0.4569], ["H", "2i", 0.0601, 0.8317, 0.3408], ["H", "2i", 0.0918, 0.6105, 0.4603], ["H", "2i", 0.2049, 0.3869, 0.3099], ["H", "2i", 0.2336, 0.4073, 0.7133], ["H", "2i", 0.2461, 0.1713, 0.191], ["H", "2i", 0.3142, 0.827, 0.0187], ["H", "2i", 0.3043, 0.074, 0.6144], ["H", "2i", 0.3212, 0.3787, 0.0115], ["H", "2i", 0.332, 0.8628, 0.2719], ["H", "2i", 0.3801, 0.6627, 0.8493], ["H", "2i", 0.3536, 0.5827, 0.6176], ["H", "2i", 0.4276, 0.0682, 0.1298], ["H", "2i", 0.469, 0.6325, 0.1492], ["Ni", "1a", 0, 0, 0], ["C", "2i", 0.0385, 0.6572, 0.9273], ["C", "2i", 0.1097, 0.4556, 0.7722], ["C", "2i", 0.1286, 0.6296, 0.2282], ["C", "2i", 0.1929, 0.5985, 0.8484], ["C", "2i", 0.2016, 0.4256, 0.073], ["C", "2i", 0.2202, 0.7831, 0.3121], ["C", "2i", 0.2298, 0.1647, 0.4745], ["C", "2i", 0.2834, 0.5669, 0.1502], ["C", "2i", 0.2828, 0.6743, 0.4782], ["C", "2i", 0.3238, 0.2625, 0.4093], ["C", "2i", 0.3786, 0.1491, 0.5629], ["C", "2i", 0.3768, 0.7698, 0.411], ["C", "2i", 0.4288, 0.6587, 0.5672], ["O", "2i", 0.2935, 0.1198, 0.1158], ["Cl", "2i", 0.2661, 0.0358, 0.85]], "relaxed_in": "r²SCAN+rVV10", "before_relaxation": {"source": "a measured one from the Crystallography Open Database", "space_group": "P-1", "cell": {"a": 5.66, "b": 9.323, "c": 12.687, "alpha": 103.6, "beta": 93.39, "gamma": 102.01}, "sites": [["N", "2i", 0.1049, 0.7988, 0.0076], ["N", "2i", 0.1849, 0.2687, 0.3193], ["H", "2i", 0.0336, 0.2149, 0.3156], ["H", "2i", 0.0661, 0.7811, 0.0719], ["H", "2i", 0.0763, 0.1104, 0.4631], ["H", "2i", 0.0888, 0.8133, 0.3353], ["H", "2i", 0.1317, 0.6215, 0.4625], ["H", "2i", 0.183, 0.3657, 0.3265], ["H", "2i", 0.198, 0.4297, 0.7298], ["H", "2i", 0.2216, 0.1376, 0.1888], ["H", "2i", 0.2683, 0.8203, 0.0122], ["H", "2i", 0.3133, 0.0933, 0.6087], ["H", "2i", 0.3171, 0.3956, 0.0287], ["H", "2i", 0.3225, 0.8468, 0.2765], ["H", "2i", 0.3277, 0.662, 0.8539], ["H", "2i", 0.3661, 0.6026, 0.6075], ["H", "2i", 0.393, 0.0459, 0.1239], ["H", "2i", 0.4455, 0.6233, 0.1546], ["Ni", "1a", 0, 0, 0], ["C", "2i", 0.0219, 0.6562, 0.9273], ["C", "2i", 0.093, 0.465, 0.778], ["C", "2i", 0.1395, 0.6228, 0.2271], ["C", "2i", 0.1725, 0.6039, 0.8533], ["C", "2i", 0.2124, 0.4304, 0.0772], ["C", "2i", 0.2281, 0.7749, 0.3108], ["C", "2i", 0.2366, 0.1659, 0.478], ["C", "2i", 0.2887, 0.5666, 0.1529], ["C", "2i", 0.293, 0.6753, 0.4765], ["C", "2i", 0.3258, 0.2558, 0.412], ["C", "2i", 0.3791, 0.1561, 0.5655], ["C", "2i", 0.3816, 0.7633, 0.4081], ["C", "2i", 0.4325, 0.6641, 0.5636], ["O", "2i", 0.2842, 0.1114, 0.1199], ["Cl", "2i", 0.2754, 0.0403, 0.8618]]}}, "values": {"formation_energy_eV_per_atom": -0.213, "energy_above_hull_meV_per_atom": 122, "cohesive_energy_eV_per_atom": 4.8, "band_gap_eV": 2.41, "gap_is_direct": false, "least_direct_gap_eV": 2.82, "density_g_per_cm3": 1.58, "volume_Å3_per_atom": 8.81, "magnetic_order": "ferromagnetic", "kind_of_order_is_decided_in_this_method": false, "net_moment_μB_per_formula_unit": 2.0, "covalent_groups_of_non_metals_per_formula_unit": {"C13H14N2": 2, "H2O": 2}, "dimensions_of_bonding": 0, "is_polar": false, "nearest_neighbours_Å": {"H–O": 0.98, "N–H": 1.01, "H–C": 1.08, "C–C": 1.39, "Ni–O": 2.05, "H–Cl": 2.13}, "neighbours": {"N1": "2 H at 1.02 Å (107° apart), 1 C at 1.42 Å and 1 Ni at 2.11 Å (C–N–Ni 122°)", "N2": "2 H at 1.01 and 1.02 Å (110° apart) and 1 C at 1.40 Å", "H1": "1 N at 1.01 Å, facing 1 Cl at 2.90 Å (N–H···Cl 122°)", "H2 and H9": "1 N at 1.02 Å, facing 1 Cl at 2.65 to 2.67 Å (N–H···Cl 113 to 149°)", "H3, H4, H5, H7, H10, H11, H12, H13, H14 and H16": "1 C at 1.08 to 1.09 Å", "H6": "1 N at 1.02 Å", "H8": "1 O at 1.00 Å, facing 1 N at 1.73 Å (O–H···N 174°)", "H15": "1 O at 0.98 Å, facing 1 Cl at 2.13 Å (O–H···Cl 175°)", "Ni": "2 O at 2.05 Å, 2 N at 2.11 Å and 2 Cl at 2.45 Å [NiO₂N₂Cl₂ octahedron, angles 87 to 93°]", "C1 and C10": "2 C at 1.39 to 1.40 Å and 1 N at 1.40 to 1.42 Å", "C2, C4, C5, C7, C8, C9, C11 and C13": "1 H at 1.08 to 1.09 Å and 2 C at 1.39 to 1.40 Å (C–C–C 120 to 121°)", "C3 and C12": "3 C at 1.39 to 1.51 Å", "C6": "2 H at 1.09 Å (107° apart) and 2 C at 1.51 Å (C–C–C 112°)", "O": "2 H at 0.98 and 1.00 Å (107° apart) and 1 Ni at 2.05 Å", "Cl": "1 H at 2.13 Å (bonded to another atom) and 1 Ni at 2.45 Å"}, "lowest_mixture_of_other_formulas": [{"formula": "C", "share_of_atoms": 0.336}, {"formula": "CH4", "space_group": "I-43m", "share_of_atoms": 0.261, "formation_energy_eV_per_atom": -0.258, "structure_is_from": "the Materials Project"}, {"formula": "NH3·H2O", "space_group": "Pbca", "share_of_atoms": 0.209, "formation_energy_eV_per_atom": -0.675}, {"formula": "NH4Cl", "space_group": "P-43m", "share_of_atoms": 0.179, "formation_energy_eV_per_atom": -0.706, "structure_is_from": "the Materials Project"}, {"formula": "Ni", "share_of_atoms": 0.015}], "energy_above_that_mixture_meV_per_atom": 122}, "measured": ["Measured at an unlisted temperature: a = 5.660 Å, b = 9.323 Å, c = 12.687 Å, α = 103.60°, β = 93.39° and γ = 102.01° (Carlucci et al., CrystEngComm, 2006; COD 7203459). The relaxed volume is 6.6% smaller. In the measured cell, the relaxed fractional coordinates put every atom but H within 0.16 Å of its measured place, and every H within 0.37 Å. A measured place of H is often rough, above all where it was found with X-rays, which hardly see H and put it too near the atom that it is bonded to."], "notes_on_the_results": {"notes": ["DFT reaches this structure both by itself and after a learned potential has taken the relaxation's first steps. No distortion of lower symmetry was looked for, except any that an order of spins or orbitals brings, so the crystal may be unstable against one.", "The lowest orders that were compared lie within 1 meV per magnetic atom of each other, so in this method the crystal would order only below about 10 K, if at all, unless other pairs of spins couple more strongly.", "Its volume ends 7% smaller than in the measured structure from which it began. The calculation leaves out thermal and zero-point expansion.", "The strongest bonds, judged by their lengths, form separate NiC₂₆O₂N₄H₃₂Cl₂ groups, and the shortest contact between those is N–H at 1.73 Å. Between atoms other than H it is N–O at 2.73 Å.", "The formation energy is relative to N₂ molecules, H₂ molecules, ferromagnetic fcc Ni, graphite, O₂ molecules and Cl₂ molecules.", "The magnetic order is undecided, since the lowest states are too close to rank with confidence.", "The gap depends on the order: in r²SCAN+rVV10 and on the same k-points, another state, with opposed spins and no net moment, has a gap that is 0.08 eV wider.", "The band gap runs from the top of the valence bands at the zone-boundary point k = (0, 0.5, −0.5) in the majority spin to the bottom of the conduction bands at the zone-boundary point k = (0.5, −0.5, 0) in the other. The least direct gap within one spin lies at the zone-boundary point k = (0.5, 0, 0). Here k is in the reciprocal axes of the conventional cell."]}, "run_times": {"relaxation_and_ground_state": ["The learned potential PET-OMat, first guess at the structure, which DFT may not use (67 atoms): 33 s on 4 vCPUs (Intel Xeon).", "r²SCAN+rVV10 single point, 17 runs: from 6 s (67 atoms, 12 k-points, light settings) to 55 s (67 atoms, 96 k-points, spin-polarised) on 16 vCPUs (AMD EPYC), summing to 4.3 min.", "r²SCAN+rVV10 relaxation, 6 runs (spin-polarised): from 16 s (67 atoms, 20 k-points, 2 steps) to 82 s (67 atoms, 96 k-points, 2 steps) on 16 vCPUs, summing to 5.4 min.", "r²SCAN+rVV10 single point with band energies, 2 runs (67 atoms, 96 k-points, spin-polarised): 49 s (bands at 37 k-points) and 51 s (bands at 56 k-points) on 16 vCPUs (AMD EPYC).", "Together these used 3.1 vCPU-hours."]}}